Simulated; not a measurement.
{"material": "amorphous Y₂Zn₂O₅ on 4H-SiC", "family": "amorphous insulators on GaN and silicon carbide", "design": {"channel": "4H-SiC", "host": "Y", "guest": "Zn", "share": 0.5, "nitrogen": 0}, "what": "one periodic stack of amorphous Y₂Zn₂O₅ and 4H-SiC(0001), with two interfaces", "formula": "Y24Zn24C120H24O72Si120", "method": "Quenched from the melt with the learned potential PET-MAD, and partly relaxed in r²SCAN with the channel's inner planes held. The barriers use this stack's line-up, HSE06 edges for the channel, and dielectric-dependent PBE0 edges for the vibrating glass. The channel is two mirrored halves, whose backs are capped with hydrogen and face each other across a gap.", "check_against_measurements": {"summary": "Barriers for holes were compared with 18 photoemission values from three groups, mostly of simple oxides on GaN. A change of insulator within one group's values was 0.63 eV off, against 1.03 eV for predicting no change, but among the metal oxides alone it was hardly better than predicting no change. Barriers for electrons failed the same check (1.6 eV off, no better than no change), and oxynitrides, the interface's own dipole and the other properties are unchecked.", "properties": {"barrier for holes": {"bar": "missed, with an error in a change of 0.63 eV, where 0.5 was allowed and predicting no change gives 1.03", "least_change_taken_as_resolved": "0.65 eV"}}, "failed": {"barrier for electrons": "an error in a change of 1.63 eV, against a bar of 0.50 and 1.60 for predicting no change"}}, "known_limit": "Against 12 measured cases on GaN and SiC, ten of this method's conduction edges were within about 0.8 eV, as often high as low. MgO's was about 3 eV too low, and that of an oxide of Al and Ti 1.5 eV too high. So a change in the barrier for electrons between insulators was no better than predicting none.", "caveats": ["By our own rule, a cell is partly crystallised if its cations' strongest Bragg peak is over half a perfect crystal's. Glassy ones have 0.15 to 0.4 of it, and some lie between.", "The hybrid's gaps of these glasses can miss those of real films by about 2 eV either way. Silica's is 9.9 eV against a measured 8.9 (Afanas'ev and Stesmans, 2000), and MgO's barriers on GaN are 2.3 eV for holes and 0.1 for electrons, against a measured 1.2 and 2.8 (Supardan and colleagues, 2019)."], "quench_ps": 13.8, "partly_crystallised": false, "strongest_bragg_peak_of_the_cations": 0.251, "barriers_ev": {"electrons": -1.284, "holes": 2.683}, "r2scan_gap_at_one_k_point_ev": 0.716, "largest_force_left_ev_angstrom": 0.683, "structure_from_learned_potential": {"lattice_angstrom": [[9.228, 5.328, 0.0], [-9.228, 5.328, 0.0], [0.0, 0.0, 46.638]], "sites_fractional": [["Si", 0.0014, 0.4994, 0.5868], ["Si", 0.1608, 0.8293, 0.5873], ["Si", 0.0006, 0.0027, 0.5892], ["Si", 0.1678, 0.3326, 0.5887], ["Si", 0.3358, 0.6666, 0.5897], ["Si", 0.3343, 0.1632, 0.589], ["Si", 0.5021, 0.4989, 0.5884], ["Si", 0.673, 0.8386, 0.588], ["Si", 0.4976, 0.9988, 0.5884], ["Si", 0.6708, 0.3341, 0.5873], ["Si", 0.8311, 0.6658, 0.5878], ["Si", 0.8304, 0.1645, 0.5867], ["C", 0.1694, 0.6662, 0.5744], ["C", 0.331, 0.9967, 0.5744], ["C", 0.1689, 0.1672, 0.5751], ["C", 0.3342, 0.4993, 0.5753], ["C", 0.5015, 0.8335, 0.5753], ["C", 0.501, 0.332, 0.575], ["C", 0.6656, 0.6673, 0.5742], ["C", 0.8361, 0.0018, 0.5738], ["C", 0.6644, 0.1646, 0.5738], ["C", 0.8355, 0.5011, 0.5735], ["C", 0.9973, 0.8346, 0.5744], ["C", 0.0007, 0.3316, 0.5743], ["Si", 0.1676, 0.6667, 0.5339], ["Si", 0.3329, 0.9995, 0.5339], ["Si", 0.167, 0.1667, 0.5343], ["Si", 0.3334, 0.4999, 0.5343], ["Si", 0.5, 0.8331, 0.5343], ["Si", 0.4999, 0.3331, 0.5341], ["Si", 0.6663, 0.6668, 0.5339], ["Si", 0.8339, 0.0, 0.5336], ["Si", 0.6659, 0.1661, 0.5336], ["Si", 0.8337, 0.5003, 0.5335], ["Si", 0.9993, 0.8338, 0.534], ["Si", 0.0003, 0.3329, 0.5337], ["C", 0.1667, 0.5, 0.5202], ["C", 0.3333, 0.8333, 0.5202], ["C", 0.1667, 1.0, 0.5202], ["C", 0.3333, 0.3333, 0.5202], ["C", 0.5, 0.6667, 0.5202], ["C", 0.5, 0.1667, 0.5202], ["C", 0.6667, 0.5, 0.5202], ["C", 0.8333, 0.8333, 0.5202], ["C", 0.6667, 1.0, 0.5202], ["C", 0.8333, 0.3333, 0.5202], ["C", 0.0, 0.6667, 0.5202], ["C", 0.0, 0.1667, 0.5202], ["Si", 0.1667, 0.5, 0.4796], ["Si", 0.3333, 0.8333, 0.4796], ["Si", 0.1667, 1.0, 0.4796], ["Si", 0.3333, 0.3333, 0.4796], ["Si", 0.5, 0.6667, 0.4796], ["Si", 0.5, 0.1667, 0.4796], ["Si", 0.6667, 0.5, 0.4796], ["Si", 0.8333, 0.8333, 0.4796], ["Si", 0.6667, 1.0, 0.4796], ["Si", 0.8333, 0.3333, 0.4796], ["Si", 0.0, 0.6667, 0.4796], ["Si", 0.0, 0.1667, 0.4796], ["C", 0.1667, 0.6667, 0.4661], ["C", 0.3333, 0.0, 0.4661], ["C", 0.1667, 0.1667, 0.4661], ["C", 0.3333, 0.5, 0.4661], ["C", 0.5, 0.8333, 0.4661], ["C", 0.5, 0.3333, 0.4661], ["C", 0.6667, 0.6667, 0.4661], ["C", 0.8333, 0.0, 0.4661], ["C", 0.6667, 0.1667, 0.4661], ["C", 0.8333, 0.5, 0.4661], ["C", 0.0, 0.8333, 0.4661], ["C", 0.0, 0.3333, 0.4661], ["Si", 0.1667, 0.6667, 0.4256], ["Si", 0.3333, 0.0, 0.4256], ["Si", 0.1667, 0.1667, 0.4256], ["Si", 0.3333, 0.5, 0.4256], ["Si", 0.5, 0.8333, 0.4256], ["Si", 0.5, 0.3333, 0.4256], ["Si", 0.6667, 0.6667, 0.4256], ["Si", 0.8333, 0.0, 0.4256], ["Si", 0.6667, 0.1667, 0.4256], ["Si", 0.8333, 0.5, 0.4256], ["Si", 0.0, 0.8333, 0.4256], ["Si", 0.0, 0.3333, 0.4256], ["C", 1.0, 0.5, 0.4123], ["C", 0.1667, 0.8333, 0.4123], ["C", 0.0, 0.0, 0.4123], ["C", 0.1667, 0.3333, 0.4123], ["C", 0.3333, 0.6667, 0.4123], ["C", 0.3333, 0.1667, 0.4123], ["C", 0.5, 0.5, 0.4123], ["C", 0.6667, 0.8333, 0.4123], ["C", 0.5, 1.0, 0.4123], ["C", 0.6667, 0.3333, 0.4123], ["C", 0.8333, 0.6667, 0.4123], ["C", 0.8333, 0.1667, 0.4123], ["Si", 1.0, 0.5, 0.3716], ["Si", 0.1667, 0.8333, 0.3716], ["Si", 0.0, 0.0, 0.3716], ["Si", 0.1667, 0.3333, 0.3716], ["Si", 0.3333, 0.6667, 0.3716], ["Si", 0.3333, 0.1667, 0.3716], ["Si", 0.5, 0.5, 0.3716], ["Si", 0.6667, 0.8333, 0.3716], ["Si", 0.5, 1.0, 0.3716], ["Si", 0.6667, 0.3333, 0.3716], ["Si", 0.8333, 0.6667, 0.3716], ["Si", 0.8333, 0.1667, 0.3716], ["C", 0.1667, 0.6667, 0.3581], ["C", 0.3333, 0.0, 0.3581], ["C", 0.1667, 0.1667, 0.3581], ["C", 0.3333, 0.5, 0.3581], ["C", 0.5, 0.8333, 0.3581], ["C", 0.5, 0.3333, 0.3581], ["C", 0.6667, 0.6667, 0.3581], ["C", 0.8333, 0.0, 0.3581], ["C", 0.6667, 0.1667, 0.3581], ["C", 0.8333, 0.5, 0.3581], ["C", 0.0, 0.8333, 0.3581], ["C", 0.0, 0.3333, 0.3581], ["H", 0.1667, 0.6667, 0.3352], ["H", 0.3333, 0.0, 0.3352], ["H", 0.1667, 0.1667, 0.3352], ["H", 0.3333, 0.5, 0.3352], ["H", 0.5, 0.8333, 0.3352], ["H", 0.5, 0.3333, 0.3352], ["H", 0.6667, 0.6667, 0.3352], ["H", 0.8333, 0.0, 0.3352], ["H", 0.6667, 0.1667, 0.3352], ["H", 0.8333, 0.5, 0.3352], ["H", 0.0, 0.8333, 0.3352], ["H", 0.0, 0.3333, 0.3352], ["Si", 0.0009, 0.5078, 0.0002], ["Si", 0.1732, 0.8419, 0.9997], ["Si", 0.0048, 0.0049, 0.9992], ["Si", 0.1653, 0.336, 0.0003], ["Si", 0.3326, 0.6672, 0.9983], ["Si", 0.338, 0.174, 0.9997], ["Si", 0.496, 0.5011, 0.9989], ["Si", 0.6674, 0.8364, 0.999], ["Si", 0.5027, 0.0069, 0.9984], ["Si", 0.6672, 0.3397, 0.0008], ["Si", 0.8363, 0.6703, 0.0011], ["Si", 0.8318, 0.1714, 0.9994], ["C", 0.1693, 0.6719, 0.0131], ["C", 0.3379, 0.0063, 0.0134], ["C", 0.1684, 0.1706, 0.0136], ["C", 0.3325, 0.5028, 0.0135], ["C", 0.5, 0.8367, 0.0122], ["C", 0.5016, 0.3394, 0.0141], ["C", 0.6663, 0.669, 0.0128], ["C", 0.8349, 0.004, 0.0124], ["C", 0.6666, 0.1708, 0.0134], ["C", 0.8345, 0.5039, 0.0145], ["C", 0.0032, 0.8378, 0.0137], ["C", 0.9986, 0.3376, 0.0134], ["Si", 0.1674, 0.6676, 0.0536], ["Si", 0.3344, 0.001, 0.0537], ["Si", 0.1669, 0.1671, 0.0538], ["Si", 0.3334, 0.5006, 0.0537], ["Si", 0.4997, 0.8338, 0.0531], ["Si", 0.5001, 0.3345, 0.054], ["Si", 0.6662, 0.6669, 0.0535], ["Si", 0.8337, 0.0007, 0.0533], ["Si", 0.6663, 0.167, 0.0538], ["Si", 0.8336, 0.5005, 0.0543], ["Si", 0.0008, 0.8343, 0.0539], ["Si", 0.9996, 0.334, 0.0538], ["C", 0.1667, 0.5, 0.0674], ["C", 0.3333, 0.8333, 0.0674], ["C", 0.1667, 1.0, 0.0674], ["C", 0.3333, 0.3333, 0.0674], ["C", 0.5, 0.6667, 0.0674], ["C", 0.5, 0.1667, 0.0674], ["C", 0.6667, 0.5, 0.0674], ["C", 0.8333, 0.8333, 0.0674], ["C", 0.6667, 1.0, 0.0674], ["C", 0.8333, 0.3333, 0.0674], ["C", 0.0, 0.6667, 0.0674], ["C", 0.0, 0.1667, 0.0674], ["Si", 0.1667, 0.5, 0.108], ["Si", 0.3333, 0.8333, 0.108], ["Si", 0.1667, 1.0, 0.108], ["Si", 0.3333, 0.3333, 0.108], ["Si", 0.5, 0.6667, 0.108], ["Si", 0.5, 0.1667, 0.108], ["Si", 0.6667, 0.5, 0.108], ["Si", 0.8333, 0.8333, 0.108], ["Si", 0.6667, 1.0, 0.108], ["Si", 0.8333, 0.3333, 0.108], ["Si", 0.0, 0.6667, 0.108], ["Si", 0.0, 0.1667, 0.108], ["C", 0.1667, 0.6667, 0.1215], ["C", 0.3333, 0.0, 0.1215], ["C", 0.1667, 0.1667, 0.1215], ["C", 0.3333, 0.5, 0.1215], ["C", 0.5, 0.8333, 0.1215], ["C", 0.5, 0.3333, 0.1215], ["C", 0.6667, 0.6667, 0.1215], ["C", 0.8333, 0.0, 0.1215], ["C", 0.6667, 0.1667, 0.1215], ["C", 0.8333, 0.5, 0.1215], ["C", 0.0, 0.8333, 0.1215], ["C", 0.0, 0.3333, 0.1215], ["Si", 0.1667, 0.6667, 0.162], ["Si", 0.3333, 0.0, 0.162], ["Si", 0.1667, 0.1667, 0.162], ["Si", 0.3333, 0.5, 0.162], ["Si", 0.5, 0.8333, 0.162], ["Si", 0.5, 0.3333, 0.162], ["Si", 0.6667, 0.6667, 0.162], ["Si", 0.8333, 0.0, 0.162], ["Si", 0.6667, 0.1667, 0.162], ["Si", 0.8333, 0.5, 0.162], ["Si", 0.0, 0.8333, 0.162], ["Si", 0.0, 0.3333, 0.162], ["C", 1.0, 0.5, 0.1753], ["C", 0.1667, 0.8333, 0.1753], ["C", 0.0, 0.0, 0.1753], ["C", 0.1667, 0.3333, 0.1753], ["C", 0.3333, 0.6667, 0.1753], ["C", 0.3333, 0.1667, 0.1753], ["C", 0.5, 0.5, 0.1753], ["C", 0.6667, 0.8333, 0.1753], ["C", 0.5, 1.0, 0.1753], ["C", 0.6667, 0.3333, 0.1753], ["C", 0.8333, 0.6667, 0.1753], ["C", 0.8333, 0.1667, 0.1753], ["Si", 1.0, 0.5, 0.2159], ["Si", 0.1667, 0.8333, 0.2159], ["Si", 0.0, 0.0, 0.2159], ["Si", 0.1667, 0.3333, 0.2159], ["Si", 0.3333, 0.6667, 0.2159], ["Si", 0.3333, 0.1667, 0.2159], ["Si", 0.5, 0.5, 0.2159], ["Si", 0.6667, 0.8333, 0.2159], ["Si", 0.5, 1.0, 0.2159], ["Si", 0.6667, 0.3333, 0.2159], ["Si", 0.8333, 0.6667, 0.2159], ["Si", 0.8333, 0.1667, 0.2159], ["C", 0.1667, 0.6667, 0.2295], ["C", 0.3333, 0.0, 0.2295], ["C", 0.1667, 0.1667, 0.2295], ["C", 0.3333, 0.5, 0.2295], ["C", 0.5, 0.8333, 0.2295], ["C", 0.5, 0.3333, 0.2295], ["C", 0.6667, 0.6667, 0.2295], ["C", 0.8333, 0.0, 0.2295], ["C", 0.6667, 0.1667, 0.2295], ["C", 0.8333, 0.5, 0.2295], ["C", 0.0, 0.8333, 0.2295], ["C", 0.0, 0.3333, 0.2295], ["H", 0.1667, 0.6667, 0.2524], ["H", 0.3333, 0.0, 0.2524], ["H", 0.1667, 0.1667, 0.2524], ["H", 0.3333, 0.5, 0.2524], ["H", 0.5, 0.8333, 0.2524], ["H", 0.5, 0.3333, 0.2524], ["H", 0.6667, 0.6667, 0.2524], ["H", 0.8333, 0.0, 0.2524], ["H", 0.6667, 0.1667, 0.2524], ["H", 0.8333, 0.5, 0.2524], ["H", 0.0, 0.8333, 0.2524], ["H", 0.0, 0.3333, 0.2524], ["O", 0.8225, 0.6559, 0.6223], ["O", 0.4912, 0.0022, 0.6235], ["O", 0.1828, 0.8531, 0.965], ["O", 0.7835, 0.5696, 0.6793], ["O", 0.0097, 0.3915, 0.6774], ["O", 0.7323, 0.6739, 0.8051], ["O", 0.6338, 0.586, 0.729], ["O", 0.8257, 0.182, 0.9643], ["O", 0.3842, 0.5907, 0.8274], ["Zn", 0.3719, 0.4088, 0.8401], ["Y", 0.4995, 0.8319, 0.9353], ["O", 0.0028, 0.0182, 0.6243], ["Zn", 0.7513, 0.6375, 0.7636], ["O", 0.4181, 0.6518, 0.9036], ["O", 0.4858, 0.8905, 0.7957], ["Y", 0.2994, 0.4564, 0.9297], ["O", 0.3443, 0.1798, 0.9655], ["Y", 0.9763, 0.5051, 0.7806], ["Zn", 0.9795, 0.3131, 0.6403], ["O", 0.5159, 0.0157, 0.963], ["O", 0.169, 0.7274, 0.6761], ["O", 0.3492, 0.9254, 0.8454], ["Y", 0.3798, 0.741, 0.8631], ["Zn", 0.2606, 0.4936, 0.7924], ["Y", 0.1587, 0.6717, 0.7216], ["O", 0.2082, 0.0636, 0.6789], ["O", 0.8205, 0.1612, 0.6219], ["O", 0.8554, 0.2552, 0.7723], ["O", 0.6374, 0.8275, 0.8531], ["Y", 0.1159, 0.8341, 0.8667], ["O", 0.0881, 0.2977, 0.8044], ["Y", 0.2754, 0.8634, 0.7821], ["O", 0.8649, 0.6204, 0.8608], ["Zn", 0.7324, 0.7131, 0.6957], ["Y", 0.8958, 0.2509, 0.716], ["O", 0.1989, 0.2325, 0.9079], ["O", 0.1549, 0.3387, 0.9658], ["O", 0.006, 0.4946, 0.6218], ["Y", 0.8543, 0.201, 0.8206], ["O", 0.4738, 0.9918, 0.6844], ["O", 0.5407, 0.9582, 0.8947], ["O", 0.3156, 0.3792, 0.6809], ["Y", 0.6978, 0.4186, 0.7168], ["O", 0.1512, 0.6516, 0.8735], ["O", 0.0315, 0.8185, 0.9147], ["Zn", 0.5857, 0.899, 0.6867], ["O", 0.5774, 0.2992, 0.6754], ["O", 0.6633, 0.1958, 0.7258], ["O", 0.4847, 0.4945, 0.964], ["Y", 0.9706, 0.6333, 0.6513], ["O", 0.5084, 0.5021, 0.6238], ["Y", 0.687, 0.6565, 0.872], ["O", 0.5544, 0.7128, 0.6803], ["O", 0.3342, 0.6613, 0.9632], ["Zn", 0.4954, 0.0511, 0.8174], ["O", 0.2902, 0.5862, 0.7114], ["Zn", 0.6542, 0.4956, 0.9452], ["Zn", 0.5349, 0.6827, 0.6397], ["Y", 0.7235, 0.4642, 0.8235], ["O", 0.8551, 0.9916, 0.9056], ["O", 0.1408, 0.8134, 0.6219], ["O", 0.6457, 0.2157, 0.836], ["O", 0.7073, 0.2899, 0.9051], ["Zn", 0.6603, 0.2253, 0.7678], ["Zn", 0.1806, 0.169, 0.645], ["Y", 0.0597, 0.9799, 0.7208], ["O", 0.556, 0.4461, 0.8539], ["O", 0.0004, 0.518, 0.965], ["O", 0.6687, 0.8364, 0.9638], ["O", 0.4293, 0.2611, 0.7281], ["Y", 0.6111, 0.7937, 0.8072], ["O", 0.6682, 0.3483, 0.9659], ["Y", 0.247, 0.5265, 0.6666], ["Zn", 0.0272, 0.6888, 0.9445], ["Zn", 0.987, 0.3453, 0.9472], ["O", 0.8413, 0.6667, 0.9662], ["O", 0.1629, 0.0764, 0.7831], ["O", 0.2995, 0.0578, 0.8908], ["Zn", 0.8471, 0.9647, 0.6532], ["O", 0.0712, 0.9929, 0.8436], ["Y", 0.9658, 0.8762, 0.7999], ["O", 0.3466, 0.6641, 0.625], ["Y", 0.3957, 0.4706, 0.726], ["O", 0.7735, 0.076, 0.6792], ["Y", 0.2024, 0.0438, 0.9336], ["O", 0.3674, 0.4204, 0.7715], ["O", 0.938, 0.4856, 0.7298], ["Y", 0.9416, 0.4496, 0.8757], ["O", 0.8326, 0.9943, 0.7996], ["Zn", 0.6405, 0.4634, 0.6467], ["O", 0.6824, 0.3363, 0.622], ["O", 0.0664, 0.4002, 0.9105], ["Y", 0.6511, 0.1618, 0.6534], ["Y", 0.8425, 0.8365, 0.9353], ["O", 0.689, 0.8519, 0.623], ["O", 0.0238, 0.1594, 0.7325], ["Y", 0.526, 0.1404, 0.8778], ["Zn", 0.3564, 0.2306, 0.7695], ["O", 0.2082, 0.6263, 0.7695], ["Zn", 0.0035, 0.1944, 0.8984], ["O", 0.899, 0.8898, 0.6867], ["O", 0.9166, 0.4329, 0.8262], ["O", 0.0122, 0.0013, 0.9644], ["Zn", 0.4458, 0.0722, 0.722], ["O", 0.0597, 0.7359, 0.8007], ["O", 0.8867, 0.2027, 0.8664], ["O", 0.6853, 0.6273, 0.916], ["O", 0.7373, 0.4479, 0.7744], ["O", 0.4618, 0.1306, 0.7815], ["Zn", 0.3841, 0.2463, 0.6857], ["Zn", 0.2338, 0.1747, 0.8694], ["Zn", 0.6704, 0.199, 0.9418], ["Zn", 0.9867, 0.1542, 0.7723], ["O", 0.1623, 0.3302, 0.6248], ["O", 0.2566, 0.9075, 0.7356], ["Zn", 0.7302, 0.0008, 0.8773], ["Y", 0.296, 0.9447, 0.6544], ["O", 0.9238, 0.815, 0.7523], ["Zn", 0.1739, 0.1815, 0.8194], ["O", 0.3291, 0.1496, 0.6239]]}, "structure_after_r2scan": {"lattice_angstrom": [[9.228, 5.328, 0.0], [-9.228, 5.328, 0.0], [0.0, 0.0, 46.638]], "sites_fractional": [["Si", 0.0001, 0.498, 0.5864], ["Si", 0.1591, 0.8271, 0.587], ["Si", 0.0003, 0.0015, 0.5888], ["Si", 0.1676, 0.3319, 0.5883], ["Si", 0.3343, 0.6648, 0.5892], ["Si", 0.3336, 0.1613, 0.5889], ["Si", 0.5005, 0.4967, 0.5881], ["Si", 0.6726, 0.8373, 0.5874], ["Si", 0.4964, 0.9962, 0.5878], ["Si", 0.6696, 0.3319, 0.587], ["Si", 0.8293, 0.6635, 0.5876], ["Si", 0.8293, 0.1627, 0.5863], ["C", 0.1682, 0.6647, 0.5743], ["C", 0.3296, 0.9948, 0.5744], ["C", 0.1685, 0.1661, 0.5751], ["C", 0.3335, 0.4981, 0.5751], ["C", 0.5008, 0.8316, 0.5751], ["C", 0.5, 0.3302, 0.575], ["C", 0.6644, 0.6655, 0.5742], ["C", 0.8358, 0.0006, 0.5737], ["C", 0.6634, 0.1628, 0.5737], ["C", 0.8342, 0.4993, 0.5735], ["C", 0.9959, 0.8327, 0.5745], ["C", 0.9999, 0.3303, 0.5742], ["Si", 0.1675, 0.6665, 0.5337], ["Si", 0.3325, 0.9991, 0.5339], ["Si", 0.167, 0.1665, 0.5341], ["Si", 0.3333, 0.4997, 0.5341], ["Si", 0.4998, 0.8327, 0.5341], ["Si", 0.4997, 0.3326, 0.534], ["Si", 0.666, 0.6664, 0.5338], ["Si", 0.8339, 0.9998, 0.5334], ["Si", 0.6657, 0.1657, 0.5334], ["Si", 0.8335, 0.5001, 0.5334], ["Si", 0.9989, 0.8335, 0.5339], ["Si", 0.0001, 0.3326, 0.5336], ["C", 0.1667, 0.5, 0.5202], ["C", 0.3333, 0.8333, 0.5202], ["C", 0.1667, 1.0, 0.5202], ["C", 0.3333, 0.3333, 0.5202], ["C", 0.5, 0.6667, 0.5202], ["C", 0.5, 0.1667, 0.5202], ["C", 0.6667, 0.5, 0.5202], ["C", 0.8333, 0.8333, 0.5202], ["C", 0.6667, 1.0, 0.5202], ["C", 0.8333, 0.3333, 0.5202], ["C", 0.0, 0.6667, 0.5202], ["C", 0.0, 0.1667, 0.5202], ["Si", 0.1667, 0.5, 0.4796], ["Si", 0.3333, 0.8333, 0.4796], ["Si", 0.1667, 1.0, 0.4796], ["Si", 0.3333, 0.3333, 0.4796], ["Si", 0.5, 0.6667, 0.4796], ["Si", 0.5, 0.1667, 0.4796], ["Si", 0.6667, 0.5, 0.4796], ["Si", 0.8333, 0.8333, 0.4796], ["Si", 0.6667, 1.0, 0.4796], ["Si", 0.8333, 0.3333, 0.4796], ["Si", 0.0, 0.6667, 0.4796], ["Si", 0.0, 0.1667, 0.4796], ["C", 0.1667, 0.6667, 0.4661], ["C", 0.3333, 0.0, 0.4661], ["C", 0.1667, 0.1667, 0.4661], ["C", 0.3333, 0.5, 0.4661], ["C", 0.5, 0.8333, 0.4661], ["C", 0.5, 0.3333, 0.4661], ["C", 0.6667, 0.6667, 0.4661], ["C", 0.8333, 0.0, 0.4661], ["C", 0.6667, 0.1667, 0.4661], ["C", 0.8333, 0.5, 0.4661], ["C", 0.0, 0.8333, 0.4661], ["C", 0.0, 0.3333, 0.4661], ["Si", 0.1667, 0.6667, 0.4256], ["Si", 0.3333, 0.0, 0.4256], ["Si", 0.1667, 0.1667, 0.4256], ["Si", 0.3333, 0.5, 0.4256], ["Si", 0.5, 0.8333, 0.4256], ["Si", 0.5, 0.3333, 0.4256], ["Si", 0.6667, 0.6667, 0.4256], ["Si", 0.8333, 0.0, 0.4256], ["Si", 0.6667, 0.1667, 0.4256], ["Si", 0.8333, 0.5, 0.4256], ["Si", 0.0, 0.8333, 0.4256], ["Si", 0.0, 0.3333, 0.4256], ["C", 1.0, 0.5, 0.4123], ["C", 0.1667, 0.8333, 0.4123], ["C", 0.0, 0.0, 0.4123], ["C", 0.1667, 0.3333, 0.4123], ["C", 0.3333, 0.6667, 0.4123], ["C", 0.3333, 0.1667, 0.4123], ["C", 0.5, 0.5, 0.4123], ["C", 0.6667, 0.8333, 0.4123], ["C", 0.5, 1.0, 0.4123], ["C", 0.6667, 0.3333, 0.4123], ["C", 0.8333, 0.6667, 0.4123], ["C", 0.8333, 0.1667, 0.4123], ["Si", 1.0, 0.5, 0.3716], ["Si", 0.1667, 0.8333, 0.3716], ["Si", 0.0, 0.0, 0.3716], ["Si", 0.1667, 0.3333, 0.3716], ["Si", 0.3333, 0.6667, 0.3716], ["Si", 0.3333, 0.1667, 0.3716], ["Si", 0.5, 0.5, 0.3716], ["Si", 0.6667, 0.8333, 0.3716], ["Si", 0.5, 1.0, 0.3716], ["Si", 0.6667, 0.3333, 0.3716], ["Si", 0.8333, 0.6667, 0.3716], ["Si", 0.8333, 0.1667, 0.3716], ["C", 0.1667, 0.6667, 0.3581], ["C", 0.3333, 0.0, 0.3581], ["C", 0.1667, 0.1667, 0.3581], ["C", 0.3333, 0.5, 0.3581], ["C", 0.5, 0.8333, 0.3581], ["C", 0.5, 0.3333, 0.3581], ["C", 0.6667, 0.6667, 0.3581], ["C", 0.8333, 0.0, 0.3581], ["C", 0.6667, 0.1667, 0.3581], ["C", 0.8333, 0.5, 0.3581], ["C", 0.0, 0.8333, 0.3581], ["C", 0.0, 0.3333, 0.3581], ["H", 0.1667, 0.6667, 0.3352], ["H", 0.3333, 0.0, 0.3352], ["H", 0.1667, 0.1667, 0.3352], ["H", 0.3333, 0.5, 0.3352], ["H", 0.5, 0.8333, 0.3352], ["H", 0.5, 0.3333, 0.3352], ["H", 0.6667, 0.6667, 0.3352], ["H", 0.8333, 0.0, 0.3352], ["H", 0.6667, 0.1667, 0.3352], ["H", 0.8333, 0.5, 0.3352], ["H", 0.0, 0.8333, 0.3352], ["H", 0.0, 0.3333, 0.3352], ["Si", 0.9999, 0.505, 0.0005], ["Si", 0.1722, 0.8391, 0.0001], ["Si", 0.0033, 0.0015, 0.9994], ["Si", 0.164, 0.3323, 0.0007], ["Si", 0.3309, 0.6635, 0.9986], ["Si", 0.3375, 0.172, 0.0], ["Si", 0.4963, 0.4992, 0.9996], ["Si", 0.6678, 0.834, 0.999], ["Si", 0.5018, 0.0036, 0.9985], ["Si", 0.6668, 0.3366, 0.0011], ["Si", 0.8359, 0.6681, 0.0014], ["Si", 0.8314, 0.1683, 0.9994], ["C", 0.1686, 0.6695, 0.0131], ["C", 0.3373, 0.004, 0.0133], ["C", 0.1674, 0.1676, 0.0135], ["C", 0.3315, 0.4998, 0.0134], ["C", 0.4994, 0.8335, 0.0117], ["C", 0.5012, 0.3369, 0.0141], ["C", 0.666, 0.6671, 0.0128], ["C", 0.8343, 0.0015, 0.0123], ["C", 0.666, 0.1679, 0.0132], ["C", 0.8337, 0.5016, 0.0144], ["C", 0.0025, 0.8352, 0.0137], ["C", 0.998, 0.3351, 0.0132], ["Si", 0.1673, 0.6672, 0.0537], ["Si", 0.3343, 0.0007, 0.0537], ["Si", 0.1667, 0.1666, 0.0538], ["Si", 0.3332, 0.5, 0.0538], ["Si", 0.4997, 0.8333, 0.0532], ["Si", 0.5001, 0.334, 0.0541], ["Si", 0.6663, 0.6666, 0.0536], ["Si", 0.8337, 0.0003, 0.0534], ["Si", 0.6663, 0.1666, 0.0538], ["Si", 0.8334, 0.5002, 0.0544], ["Si", 0.0007, 0.8339, 0.054], ["Si", 0.9993, 0.3335, 0.0538], ["C", 0.1667, 0.5, 0.0674], ["C", 0.3333, 0.8333, 0.0674], ["C", 0.1667, 1.0, 0.0674], ["C", 0.3333, 0.3333, 0.0674], ["C", 0.5, 0.6667, 0.0674], ["C", 0.5, 0.1667, 0.0674], ["C", 0.6667, 0.5, 0.0674], ["C", 0.8333, 0.8333, 0.0674], ["C", 0.6667, 1.0, 0.0674], ["C", 0.8333, 0.3333, 0.0674], ["C", 0.0, 0.6667, 0.0674], ["C", 0.0, 0.1667, 0.0674], ["Si", 0.1667, 0.5, 0.108], ["Si", 0.3333, 0.8333, 0.108], ["Si", 0.1667, 1.0, 0.108], ["Si", 0.3333, 0.3333, 0.108], ["Si", 0.5, 0.6667, 0.108], ["Si", 0.5, 0.1667, 0.108], ["Si", 0.6667, 0.5, 0.108], ["Si", 0.8333, 0.8333, 0.108], ["Si", 0.6667, 1.0, 0.108], ["Si", 0.8333, 0.3333, 0.108], ["Si", 0.0, 0.6667, 0.108], ["Si", 0.0, 0.1667, 0.108], ["C", 0.1667, 0.6667, 0.1215], ["C", 0.3333, 0.0, 0.1215], ["C", 0.1667, 0.1667, 0.1215], ["C", 0.3333, 0.5, 0.1215], ["C", 0.5, 0.8333, 0.1215], ["C", 0.5, 0.3333, 0.1215], ["C", 0.6667, 0.6667, 0.1215], ["C", 0.8333, 0.0, 0.1215], ["C", 0.6667, 0.1667, 0.1215], ["C", 0.8333, 0.5, 0.1215], ["C", 0.0, 0.8333, 0.1215], ["C", 0.0, 0.3333, 0.1215], ["Si", 0.1667, 0.6667, 0.162], ["Si", 0.3333, 0.0, 0.162], ["Si", 0.1667, 0.1667, 0.162], ["Si", 0.3333, 0.5, 0.162], ["Si", 0.5, 0.8333, 0.162], ["Si", 0.5, 0.3333, 0.162], ["Si", 0.6667, 0.6667, 0.162], ["Si", 0.8333, 0.0, 0.162], ["Si", 0.6667, 0.1667, 0.162], ["Si", 0.8333, 0.5, 0.162], ["Si", 0.0, 0.8333, 0.162], ["Si", 0.0, 0.3333, 0.162], ["C", 1.0, 0.5, 0.1753], ["C", 0.1667, 0.8333, 0.1753], ["C", 0.0, 0.0, 0.1753], ["C", 0.1667, 0.3333, 0.1753], ["C", 0.3333, 0.6667, 0.1753], ["C", 0.3333, 0.1667, 0.1753], ["C", 0.5, 0.5, 0.1753], ["C", 0.6667, 0.8333, 0.1753], ["C", 0.5, 1.0, 0.1753], ["C", 0.6667, 0.3333, 0.1753], ["C", 0.8333, 0.6667, 0.1753], ["C", 0.8333, 0.1667, 0.1753], ["Si", 1.0, 0.5, 0.2159], ["Si", 0.1667, 0.8333, 0.2159], ["Si", 0.0, 0.0, 0.2159], ["Si", 0.1667, 0.3333, 0.2159], ["Si", 0.3333, 0.6667, 0.2159], ["Si", 0.3333, 0.1667, 0.2159], ["Si", 0.5, 0.5, 0.2159], ["Si", 0.6667, 0.8333, 0.2159], ["Si", 0.5, 1.0, 0.2159], ["Si", 0.6667, 0.3333, 0.2159], ["Si", 0.8333, 0.6667, 0.2159], ["Si", 0.8333, 0.1667, 0.2159], ["C", 0.1667, 0.6667, 0.2295], ["C", 0.3333, 0.0, 0.2295], ["C", 0.1667, 0.1667, 0.2295], ["C", 0.3333, 0.5, 0.2295], ["C", 0.5, 0.8333, 0.2295], ["C", 0.5, 0.3333, 0.2295], ["C", 0.6667, 0.6667, 0.2295], ["C", 0.8333, 0.0, 0.2295], ["C", 0.6667, 0.1667, 0.2295], ["C", 0.8333, 0.5, 0.2295], ["C", 0.0, 0.8333, 0.2295], ["C", 0.0, 0.3333, 0.2295], ["H", 0.1667, 0.6667, 0.2524], ["H", 0.3333, 0.0, 0.2524], ["H", 0.1667, 0.1667, 0.2524], ["H", 0.3333, 0.5, 0.2524], ["H", 0.5, 0.8333, 0.2524], ["H", 0.5, 0.3333, 0.2524], ["H", 0.6667, 0.6667, 0.2524], ["H", 0.8333, 0.0, 0.2524], ["H", 0.6667, 0.1667, 0.2524], ["H", 0.8333, 0.5, 0.2524], ["H", 0.0, 0.8333, 0.2524], ["H", 0.0, 0.3333, 0.2524], ["O", 0.8178, 0.6503, 0.6223], ["O", 0.4892, 0.9966, 0.6231], ["O", 0.1815, 0.8491, 0.965], ["O", 0.781, 0.5598, 0.6792], ["O", 0.0111, 0.3826, 0.6766], ["O", 0.7169, 0.6564, 0.8032], ["O", 0.6127, 0.5609, 0.7277], ["O", 0.8251, 0.1754, 0.9639], ["O", 0.3847, 0.6031, 0.8246], ["Zn", 0.3819, 0.4274, 0.828], ["Y", 0.4959, 0.8227, 0.9368], ["O", 0.004, 0.0174, 0.6243], ["Zn", 0.7222, 0.6109, 0.7626], ["O", 0.4259, 0.6349, 0.9024], ["O", 0.4956, 0.887, 0.7936], ["Y", 0.3061, 0.4514, 0.9322], ["O", 0.3441, 0.1792, 0.9656], ["Y", 0.9678, 0.498, 0.78], ["Zn", 0.9799, 0.3115, 0.6387], ["O", 0.5135, 0.0082, 0.9627], ["O", 0.1708, 0.7147, 0.6754], ["O", 0.3573, 0.9151, 0.8471], ["Y", 0.3749, 0.7268, 0.8643], ["Zn", 0.2511, 0.4861, 0.789], ["Y", 0.1539, 0.6544, 0.7203], ["O", 0.2013, 0.0449, 0.6789], ["O", 0.8185, 0.1576, 0.6216], ["O", 0.8611, 0.2464, 0.7742], ["O", 0.6364, 0.8058, 0.8548], ["Y", 0.1288, 0.8366, 0.8694], ["O", 0.108, 0.3035, 0.8103], ["Y", 0.2804, 0.8526, 0.7806], ["O", 0.8098, 0.5717, 0.861], ["Zn", 0.7156, 0.6939, 0.6941], ["Y", 0.8966, 0.2419, 0.7135], ["O", 0.2153, 0.2404, 0.9076], ["O", 0.1527, 0.3301, 0.9658], ["O", 0.0026, 0.4922, 0.6216], ["Y", 0.8655, 0.2038, 0.8225], ["O", 0.474, 0.983, 0.6838], ["O", 0.544, 0.9407, 0.8952], ["O", 0.3037, 0.3546, 0.6807], ["Y", 0.6953, 0.4067, 0.7161], ["O", 0.1434, 0.6451, 0.8731], ["O", 0.0302, 0.807, 0.9143], ["Zn", 0.5881, 0.892, 0.6865], ["O", 0.5756, 0.2898, 0.6755], ["O", 0.6642, 0.185, 0.7261], ["O", 0.4865, 0.4937, 0.9643], ["Y", 0.97, 0.6311, 0.6507], ["O", 0.5036, 0.4978, 0.6238], ["Y", 0.6306, 0.6049, 0.8741], ["O", 0.5407, 0.7002, 0.679], ["O", 0.3301, 0.6526, 0.9631], ["Zn", 0.4956, 0.0373, 0.8178], ["O", 0.2759, 0.5552, 0.712], ["Zn", 0.6568, 0.4926, 0.9472], ["Zn", 0.5333, 0.6826, 0.6378], ["Y", 0.7013, 0.4331, 0.8236], ["O", 0.8829, 0.9914, 0.9038], ["O", 0.1371, 0.809, 0.6217], ["O", 0.6464, 0.2007, 0.8371], ["O", 0.7042, 0.2799, 0.9052], ["Zn", 0.6594, 0.2099, 0.7675], ["Zn", 0.1814, 0.1682, 0.6445], ["Y", 0.0537, 0.9652, 0.7188], ["O", 0.4934, 0.3818, 0.8505], ["O", 0.9996, 0.5131, 0.965], ["O", 0.6691, 0.832, 0.9633], ["O", 0.4153, 0.2356, 0.7281], ["Y", 0.6169, 0.7933, 0.809], ["O", 0.6684, 0.3425, 0.966], ["Y", 0.2512, 0.5166, 0.6658], ["Zn", 0.0254, 0.6822, 0.9453], ["Zn", 0.9887, 0.3423, 0.948], ["O", 0.8409, 0.6641, 0.9661], ["O", 0.1519, 0.0477, 0.7796], ["O", 0.3027, 0.0393, 0.894], ["Zn", 0.8467, 0.9572, 0.6523], ["O", 0.1228, 0.0237, 0.8442], ["Y", 0.9557, 0.8468, 0.7945], ["O", 0.3433, 0.661, 0.6247], ["Y", 0.3741, 0.435, 0.7267], ["O", 0.7735, 0.0687, 0.6788], ["Y", 0.1996, 0.0346, 0.936], ["O", 0.3649, 0.3992, 0.775], ["O", 0.9318, 0.4718, 0.7295], ["Y", 0.9247, 0.4366, 0.8778], ["O", 0.847, 0.9898, 0.8011], ["Zn", 0.641, 0.4609, 0.6454], ["O", 0.6803, 0.3313, 0.6219], ["O", 0.0626, 0.3965, 0.9105], ["Y", 0.6496, 0.1547, 0.6521], ["Y", 0.8413, 0.8291, 0.9347], ["O", 0.6893, 0.851, 0.6227], ["O", 0.0195, 0.1466, 0.7321], ["Y", 0.5255, 0.1205, 0.879], ["Zn", 0.3495, 0.2055, 0.769], ["O", 0.2026, 0.613, 0.7685], ["Zn", 0.0104, 0.198, 0.8995], ["O", 0.8869, 0.8743, 0.6867], ["O", 0.9083, 0.4256, 0.8259], ["O", 0.0087, 0.9935, 0.9643], ["Zn", 0.4441, 0.0582, 0.7206], ["O", 0.0641, 0.7279, 0.7997], ["O", 0.8801, 0.1931, 0.868], ["O", 0.6831, 0.6159, 0.9161], ["O", 0.7291, 0.4306, 0.7748], ["O", 0.4616, 0.1181, 0.7826], ["Zn", 0.38, 0.227, 0.6844], ["Zn", 0.2323, 0.1574, 0.8737], ["Zn", 0.6698, 0.1926, 0.9429], ["Zn", 0.9538, 0.1234, 0.77], ["O", 0.1641, 0.3313, 0.6245], ["O", 0.2561, 0.8884, 0.7351], ["Zn", 0.7364, 0.9839, 0.8792], ["Y", 0.2955, 0.9339, 0.6536], ["O", 0.9087, 0.788, 0.7501], ["Zn", 0.1473, 0.1513, 0.8139], ["O", 0.3284, 0.1455, 0.6241]]}, "definitions": "The barrier for holes is the channel's valence edge less the insulator's, and that for electrons is the insulator's conduction edge less the channel's. By our own rule, the glass's valence edge passes over one filled level for every 20 anions, which in oxides usually puts it 0.2 to 0.7 eV under the highest, and with nitrogen can put it further. Its conduction edge passes over up to as many empty levels that are spread over fewer than ten atoms.", "run_times": ["r²SCAN and HSE06 on the channel's crystal (8 atoms): 8 s on 16 vCPUs (Intel Xeon).", "melt, quench and vibrations of the glass with PET-MAD, 6 runs (117 atoms): 1,657 to 2,624 s each on 4 vCPUs (AMD EPYC).", "r²SCAN relaxation of the glass in the DFT code, 6 runs (117 atoms): 136 to 1,255 s each on 16 vCPUs (AMD EPYC, Intel Xeon).", "levels of the glass in the DFT code, once with HSE06 and twice with dielectric-dependent PBE0, 6 runs (117 atoms): 314 to 1,320 s each on 16 vCPUs (AMD EPYC, Intel Xeon).", "melt and quench of the insulator on the channel with PET-MAD, 10 runs (288 atoms): 622 to 1,506 s each on 16 vCPUs (AMD EPYC, Intel Xeon).", "r²SCAN relaxation of the stack in the DFT code, 10 runs (384 atoms): 258 to 739 s each on 16 vCPUs (AMD EPYC, Intel Xeon)."]}